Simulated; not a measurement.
{"material": "amorphous In₈₀Sn₂₀ oxide", "nominal_atomic_percent": {"In": 30.77, "O": 61.54, "Sn": 7.69}, "how_its_cells_were_made": "The learned potential PET-MAD-S 1.6 cooled 6 melts of about 98 atoms (starting temperature 3300 to 4200 K) at 72 to 240 K/ps, with its pressure corrected to DFT's, to 45% of their starting temperature, and then to 300 K in a few ps. VASP, in r²SCAN+rVV10 without spin, then relaxed each glass's atoms and volume at 0 K. Springs kept the hot anions from pairing. So fast a quench leaves more disorder than a real glass has, and the composition may really crystallise or unmix.", "cell": "Number 6 of 6. One cell's values scatter about the glass's.", "atoms_in_the_cell": {"In": 30, "O": 59, "Sn": 7}, "structure": {"method": "A learned potential's quench, last relaxed in r²SCAN+rVV10 by our DFT code.", "cubic_cell_side_angstrom": 10.751, "positions_angstrom": {"In": [[3.51, 2.69, 3.97], [1.28, 10.52, 4.25], [1.87, 6.46, 9.33], [7.18, 0.13, 8.54], [3.38, 7.93, 4.32], [5.56, 8.44, 10.3], [0.12, 0.88, 8.35], [6.64, 1.27, 4.04], [8.01, 3.19, 9.5], [0.71, 7.78, 6.18], [9.74, 8.68, 9.33], [9.3, 5.65, 5.02], [8.04, 6.06, 7.82], [0.24, 3.84, 8.17], [2.29, 8.28, 1.3], [2.97, 4.92, 6.38], [8.58, 9.47, 5.92], [4.96, 5.21, 9.08], [1.42, 5.26, 3.5], [2.45, 9.47, 9.17], [9.43, 3.18, 2.3], [5.76, 2.77, 6.88], [5.91, 2.76, 1.11], [4.1, 10.51, 6.53], [1.58, 3.5, 0.59], [7.26, 5.77, 1.54], [10.08, 5.99, 0.45], [0.4, 0.1, 1.09], [6.1, 8.39, 3.37], [7.47, 0.0, 1.07]], "O": [[4.62, 4.09, 5.38], [6.75, 4.34, 8.31], [9.36, 10.18, 7.81], [2.93, 3.96, 2.21], [2.15, 6.57, 5.21], [2.76, 6.62, 2.45], [10.63, 6.8, 3.9], [8.81, 7.27, 1.55], [3.83, 9.16, 2.66], [9.14, 6.72, 9.41], [5.35, 10.28, 0.43], [0.69, 7.59, 0.1], [3.27, 5.24, 10.48], [4.95, 1.74, 2.7], [0.59, 4.86, 10.01], [5.18, 1.05, 8.13], [7.06, 3.23, 5.19], [2.47, 0.46, 7.97], [8.52, 4.35, 0.62], [0.06, 2.12, 6.7], [5.64, 4.43, 2.64], [6.91, 9.28, 7.15], [2.47, 0.97, 3.17], [9.23, 4.45, 6.89], [5.05, 6.66, 3.91], [7.65, 2.03, 2.25], [9.4, 7.27, 6.48], [7.71, 1.94, 7.54], [5.01, 8.83, 5.38], [9.87, 2.48, 9.33], [2.38, 9.43, 5.6], [9.31, 10.12, 1.84], [1.99, 3.78, 4.89], [4.82, 1.35, 5.38], [7.03, 1.58, 10.37], [5.66, 7.15, 1.33], [0.19, 4.71, 1.94], [9.72, 3.59, 4.35], [0.31, 10.24, 9.87], [4.03, 6.36, 7.52], [6.22, 7.03, 8.9], [1.09, 8.18, 8.19], [8.05, 8.4, 4.15], [6.68, 6.3, 6.19], [8.39, 0.76, 5.1], [6.44, 10.31, 2.86], [0.86, 9.22, 2.57], [10.46, 9.39, 4.94], [4.02, 3.53, 8.01], [7.81, 5.56, 3.59], [4.01, 1.99, 0.27], [4.38, 9.15, 8.15], [1.69, 2.49, 9.45], [2.45, 10.38, 0.52], [0.26, 2.07, 1.48], [7.68, 9.48, 10.07], [1.33, 5.44, 7.52], [3.39, 7.92, 10.27], [5.77, 4.66, 0.2]], "Sn": [[9.69, 8.43, 2.99], [3.97, 0.24, 1.73], [5.48, 7.78, 7.09], [4.21, 5.48, 1.56], [3.54, 1.86, 9.08], [6.14, 5.08, 4.57], [8.95, 2.54, 5.94]]}}, "density": {"method": "The volume that VASP's r²SCAN+rVV10 gave after the learned potential's quench.", "known_error": "It was 4% from the measured density (root mean square) in 45 oxide glasses and dense films.", "g_per_cm3": 6.98}, "thermal_conductivity": {"method": "Calculated by the harmonic theory of Allen and Feldman, in r²SCAN+rVV10 without spin, by our plane-wave PAW DFT code. That relaxed the cell's atoms again at its volume, to 0.003 eV/Å, and found its force constants by perturbation theory, at 500 eV and Γ. They were interpolated to 4×4×4 wavevectors, with the long-ranged forces of the Born charges. A mode's diffusivity sums its couplings to the others by the heat flux, and we gave that sum's delta function a Gaussian's standard deviation of 1.1 meV, which is four spacings of the lower half of the modes. The modes have Bose–Einstein statistics, and the structure is frozen at every temperature. Anharmonicity, the long free paths of sound waves, any electrons' heat and a film's interfaces are left out.", "known_error": "It usually reads low, and it failed its check on films. For about 55 bulk oxide glasses at room temperature, it gave a median 0.8 of the measured value, and 0.65 to 1.1 for eight in ten. About a quarter of those were measured as diffusivities, which we multiplied by our own heat capacities. For 19 oxide and nitride films the median was 0.8 too, but that range was 0.5 to 1.6, and it predicted the changes between one laboratory's films no better than assuming none. In–Zn and In–Ga–Zn oxides read 0.45 to 0.75, and no oxide of Hf or Zr could be checked. Other temperatures are nearly unchecked, and the cold values can be much lower still, as Si₃N₄'s was at 100 K.", "at_300_k_w_per_m_k": 0.831, "along_x_y_and_z_at_300_k_w_per_m_k": [0.809, 0.863, 0.821], "by_temperature_w_per_m_k": {"100 K": 0.456, "150 K": 0.607, "200 K": 0.711, "250 K": 0.782, "300 K": 0.831, "400 K": 0.889, "500 K": 0.921, "600 K": 0.939}}, "dielectric_response": {"method": "Perturbation theory in r²SCAN+rVV10 by our DFT code, on a shifted 2×2×2 mesh, with the ions' part from the harmonic modes at Γ. One soft mode can dominate that part in a cell.", "known_error": "These weren't themselves checked against measurements. In 356 oxide cells both constants were a median 2% above those of a method in VASP, whose static constant erred by about 25% against measured oxides. That one was 1.6 to 1.8 times too high for five of nine films with much La or Zr, and only 0.4 to 0.6 of the four highest measured constants, those of Nb₂O₅, SrTa₂O₆, LaLuO₃ and a bismuth borate.", "electronic_dielectric_constant": 4.56, "static_dielectric_constant": 15.7, "mean_born_charges_e": {"In": 3.3, "O": -2.16, "Sn": 4.06}}, "notes_on_the_results": {"remarks": ["2 of the 6 melts showed Bragg peaks at first, and ended amorphous only when cooled again, faster."]}, "run_times": ["r²SCAN+rVV10 relaxation, perturbation theory with a field and Allen–Feldman sums in our DFT code (96 atoms): 666 s on 16 vCPUs (AMD EPYC)."]}